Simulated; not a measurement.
{"formula": "LiSbS2", "space_group": "R-3", "property": "infrared spectrum", "method": {"name": "r²SCAN, from the harmonic vibrations at Γ and the Born charges", "program": "dft", "known_error": "In our tests of r²SCAN on 200 measured infrared and Raman lines of 41 crystals, half of the frequencies were within 1.6% and nine in ten within 7%, soft ones worst, but no intensity was compared with a measurement."}, "notes": ["By symmetry, the optical modes are 12Ag + 12Eg, seen in Raman spectra alone; and 11Au + 11Eu, seen in infrared spectra alone.", "Only a few kinds of bond are examined in naming a mode's motion, so it may also stretch others.", "The lines are at their harmonic, transverse frequencies. Stability away from Γ wasn't calculated. Intensities are areas, averaged over directions and for a mole of the formula as it's written. A relative one has the largest as 100, and is null where symmetry forbids the line. Brackets give the direction of the field that is absorbed. Only the main shares of the kinetic energy are given.", "The values leave out spin–orbit coupling.", "The remaining notes are on the crystal's structure and ground state.", "A real form can lie above another if it is made at high pressure or temperature. DFT can also misrank two forms, as r²SCAN puts rutile above anatase, and hcp Co above bcc.", "The gap in r²SCAN is typically 20 to 30% too narrow, by our tests."], "caution": "The crystal's structure or ground state is in some doubt; see the notes after the results.", "structure": {"cell": {"a": 14.029, "c": 9.398}, "sites": [["Li", "18f", 0.0124, 0.4222, 0.1747], ["Sb", "18f", 0.0515, 0.8788, 0.8169], ["S", "18f", 0.0054, 0.5796, 0.338], ["S", "18f", 0.0477, 0.8714, 0.3168]], "relaxed_in": "r²SCAN", "starting_structure": "a calculated one from the Materials Project"}, "values": {"infrared_active_lines": 22, "strongest_line_cm-1": 193, "its_intensity_km_per_mol": 931, "total_intensity_km_per_mol": 2279, "highest_polar_longitudinal_frequency_cm-1": 369, "lines": [{"frequency_cm-1": 46, "symmetry": "Ag", "relative_intensity": null, "raman_active": true, "kinetic_energy": "Sb 77%, S 21%", "motion": "shifts Sb₃S₆ groups"}, {"frequency_cm-1": 57, "symmetry": "Eg", "relative_intensity": null, "raman_active": true, "kinetic_energy": "Sb 77%, S 21%", "motion": "shifts Sb₃S₆ groups"}, {"frequency_cm-1": 61, "symmetry": "Au (∥ c)", "relative_intensity": 0, "raman_active": false, "kinetic_energy": "Sb 72%, S 27%", "motion": "turns Sb₃S₆ groups"}, {"frequency_cm-1": 64, "symmetry": "Eg", "relative_intensity": null, "raman_active": true, "kinetic_energy": "Sb 82%, S 17%"}, {"frequency_cm-1": 65, "symmetry": "Ag", "relative_intensity": null, "raman_active": true, "kinetic_energy": "Sb 82%, S 17%", "motion": "turns Sb₃S₆ groups"}, {"frequency_cm-1": 65, "symmetry": "Eu (⊥ c)", "relative_intensity": 3, "raman_active": false, "kinetic_energy": "Sb 79%, S 18%", "motion": "bends Sb₃S₆ groups"}, {"frequency_cm-1": 93, "symmetry": "Eu (⊥ c)", "relative_intensity": 3, "raman_active": false, "kinetic_energy": "Sb 73%, S 25%"}, {"frequency_cm-1": 94, "symmetry": "Eg", "relative_intensity": null, "raman_active": true, "kinetic_energy": "Sb 65%, S 29%", "motion": "bends Sb₃S₆ groups"}, {"frequency_cm-1": 99, "symmetry": "Au (∥ c)", "relative_intensity": 2, "raman_active": false, "kinetic_energy": "Sb 76%, S 23%", "motion": "bends Sb₃S₆ groups"}, {"frequency_cm-1": 110, "symmetry": "Eu (⊥ c)", "relative_intensity": 14, "raman_active": false, "kinetic_energy": "S 76%", "motion": "bends Sb₃S₆ groups"}, {"frequency_cm-1": 111, "symmetry": "Eg", "relative_intensity": null, "raman_active": true, "kinetic_energy": "S 76%, Sb 19%", "motion": "bends Sb₃S₆ groups"}, {"frequency_cm-1": 121, "symmetry": "Ag", "relative_intensity": null, "raman_active": true, "kinetic_energy": "S 59%, Sb 34%", "motion": "bends Sb₃S₆ groups"}, {"frequency_cm-1": 124, "symmetry": "Au (∥ c)", "relative_intensity": 2, "raman_active": false, "kinetic_energy": "S 68%, Sb 21%", "motion": "bends Sb₃S₆ groups"}, {"frequency_cm-1": 126, "symmetry": "Ag", "relative_intensity": null, "raman_active": true, "kinetic_energy": "Sb 42%, S 41%, Li 17%", "motion": "bends Sb₃S₆ groups"}, {"frequency_cm-1": 127, "symmetry": "Eu (⊥ c)", "relative_intensity": 24, "raman_active": false, "kinetic_energy": "S 72%, Sb 18%", "motion": "bends Sb₃S₆ groups"}, {"frequency_cm-1": 137, "symmetry": "Eg", "relative_intensity": null, "raman_active": true, "kinetic_energy": "S 81%", "motion": "bends Sb₃S₆ groups"}, {"frequency_cm-1": 145, "symmetry": "Eu (⊥ c)", "relative_intensity": 1, "raman_active": false, "kinetic_energy": "S 93%", "motion": "bends Sb₃S₆ groups"}, {"frequency_cm-1": 148, "symmetry": "Ag", "relative_intensity": null, "raman_active": true, "kinetic_energy": "S 77%, Li 20%", "motion": "bends Sb₃S₆ groups"}, {"frequency_cm-1": 152, "symmetry": "Au (∥ c)", "relative_intensity": 1, "raman_active": false, "kinetic_energy": "S 66%, Li 18%, Sb 16%", "motion": "bends Sb₃S₆ groups"}, {"frequency_cm-1": 154, "symmetry": "Ag", "relative_intensity": null, "raman_active": true, "kinetic_energy": "S 60%, Li 25%, Sb 15%", "motion": "bends Sb₃S₆ groups"}, {"frequency_cm-1": 160, "symmetry": "Au (∥ c)", "relative_intensity": 0, "raman_active": false, "kinetic_energy": "S 74%, Li 19%", "motion": "bends Sb₃S₆ groups"}, {"frequency_cm-1": 164, "symmetry": "Eg", "relative_intensity": null, "raman_active": true, "kinetic_energy": "S 74%, Li 22%", "motion": "bends Sb₃S₆ groups"}, {"frequency_cm-1": 193, "symmetry": "Eu (⊥ c)", "relative_intensity": 100, "raman_active": false, "kinetic_energy": "Li 78%, S 19%"}, {"frequency_cm-1": 195, "symmetry": "Ag", "relative_intensity": null, "raman_active": true, "kinetic_energy": "Li 70%, S 24%"}, {"frequency_cm-1": 201, "symmetry": "Au (∥ c)", "relative_intensity": 6, "raman_active": false, "kinetic_energy": "Li 78%, S 21%"}, {"frequency_cm-1": 201, "symmetry": "Eg", "relative_intensity": null, "raman_active": true, "kinetic_energy": "Li 60%, S 35%"}, {"frequency_cm-1": 214, "symmetry": "Eu (⊥ c)", "relative_intensity": 6, "raman_active": false, "kinetic_energy": "Li 77%, S 22%"}, {"frequency_cm-1": 217, "symmetry": "Au (∥ c)", "relative_intensity": 17, "raman_active": false, "kinetic_energy": "Li 67%, S 32%"}, {"frequency_cm-1": 220, "symmetry": "Eg", "relative_intensity": null, "raman_active": true, "kinetic_energy": "Li 74%, S 25%"}, {"frequency_cm-1": 221, "symmetry": "Ag", "relative_intensity": null, "raman_active": true, "kinetic_energy": "Li 50%, S 47%"}, {"frequency_cm-1": 225, "symmetry": "Ag", "relative_intensity": null, "raman_active": true, "kinetic_energy": "Li 82%, S 16%"}, {"frequency_cm-1": 234, "symmetry": "Eu (⊥ c)", "relative_intensity": 0, "raman_active": false, "kinetic_energy": "Li 84%"}, {"frequency_cm-1": 244, "symmetry": "Eg", "relative_intensity": null, "raman_active": true, "kinetic_energy": "Li 66%, S 32%"}, {"frequency_cm-1": 245, "symmetry": "Ag", "relative_intensity": null, "raman_active": true, "kinetic_energy": "S 73%, Li 24%", "motion": "stretches Sb–S antisymmetrically"}, {"frequency_cm-1": 246, "symmetry": "Au (∥ c)", "relative_intensity": 2, "raman_active": false, "kinetic_energy": "S 85%", "motion": "stretches Sb–S antisymmetrically"}, {"frequency_cm-1": 257, "symmetry": "Au (∥ c)", "relative_intensity": 11, "raman_active": false, "kinetic_energy": "Li 83%"}, {"frequency_cm-1": 266, "symmetry": "Eu (⊥ c)", "relative_intensity": 23, "raman_active": false, "kinetic_energy": "S 79%, Li 16%", "motion": "stretches Sb–S"}, {"frequency_cm-1": 284, "symmetry": "Eg", "relative_intensity": null, "raman_active": true, "kinetic_energy": "S 52%, Li 38%"}, {"frequency_cm-1": 307, "symmetry": "Au (∥ c)", "relative_intensity": 8, "raman_active": false, "kinetic_energy": "S 82%, Sb 17%", "motion": "stretches Sb–S symmetrically"}, {"frequency_cm-1": 312, "symmetry": "Eu (⊥ c)", "relative_intensity": 9, "raman_active": false, "kinetic_energy": "S 69%, Sb 21%", "motion": "stretches Sb–S"}, {"frequency_cm-1": 319, "symmetry": "Eg", "relative_intensity": null, "raman_active": true, "kinetic_energy": "S 74%, Sb 17%", "motion": "stretches Sb–S"}, {"frequency_cm-1": 321, "symmetry": "Ag", "relative_intensity": null, "raman_active": true, "kinetic_energy": "S 82%, Sb 16%", "motion": "stretches Sb–S symmetrically"}, {"frequency_cm-1": 340, "symmetry": "Ag", "relative_intensity": null, "raman_active": true, "kinetic_energy": "S 83%, Sb 16%", "motion": "stretches Sb–S"}, {"frequency_cm-1": 345, "symmetry": "Au (∥ c)", "relative_intensity": 5, "raman_active": false, "kinetic_energy": "S 76%, Sb 20%", "motion": "stretches Sb–S"}, {"frequency_cm-1": 352, "symmetry": "Eg", "relative_intensity": null, "raman_active": true, "kinetic_energy": "S 83%", "motion": "stretches Sb–S"}, {"frequency_cm-1": 359, "symmetry": "Eu (⊥ c)", "relative_intensity": 7, "raman_active": false, "kinetic_energy": "S 81%, Sb 17%", "motion": "stretches Sb–S"}]}, "ground_state": {"method": "r²SCAN", "program": "dft", "energy_above_hull_meV_per_atom": 16, "magnetic_order": "none"}, "notes_on_the_results": {"notes": ["The Born charges, as means over directions and each element's atoms, are 1.38 for Li, 3.24 for Sb and −2.31 for S. A line's dipole needn't follow from the mean Born charges, since their principal values run from 1.51 to 4.72 for Sb and from −3.79 to −0.80 for S.", "The remaining notes are on the crystal's structure and ground state.", "The crystal lies 16 meV per atom above another structure of this formula, one from our own calculations in space group Pnma."]}, "run_times": {"this_property": ["r²SCAN DFPT Γ-point phonons, permittivity and Born charges with their ground state (24 atoms, 3×3×3 k-mesh, further k-points of its own for the field's response): 77 s on 16 vCPUs (Intel Xeon)."]}}